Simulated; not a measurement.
{"material": "Fm-3m ScAs(100) on Fm-3m Cu(100)", "family": "joints between two conductors", "design": {"substrate": "Cu", "film": "ScAs", "fit": 1}, "method": "One abrupt interface between two stoichiometric slabs in vacuum, at 0 K, with the film strained to the substrate. Indices are on the axes of each space group's standard setting. Each crystal was relaxed beforehand in r²SCAN+rVV10 in VASP. The learned potential PET-MAD ranked its faces and endings, and with D3 chose the arrangement, and but for magnetic metals and some other magnets set the film's thinning and inner displacements and each slab's far face, which DFT holds as they are. r²SCAN+rVV10 in our DFT code (PAW, 480 eV, dipole correction) relaxed up to 6 Å on each side of the interface, and the same atoms of each slab alone, for up to three pairs of endings. The values are those of the pair with the highest work of separation less the cost of its two cuts, which is the potential's less what the bare slabs gain in DFT.", "check_against_measurements": {"summary": "The works were compared with published values for 30 pairs. The 6 pairs of solid elements, whose values rest on estimated surface energies, were 0.27 J/m² off (root mean square), but the 24 of a metal on a carbide, nitride or boride, mostly measured as liquid drops and then raised by 28% (the median by which the solid metals' calculated surface energies exceed their liquids' measured surface tensions), were 1.3 J/m² too high on average, and their differences hardly beat predicting none (1.15 against 1.26 J/m²). The work functions of 41 faces, nearly all of elements, were 0.31 eV off, and 0.11 eV too low on average. Works between other compounds, and the distance, are unchecked. About a fifth of the library was added after this comparison: most of its magnets, ordered alloys and semimetals, every crystal of over 24 atoms, and those with Pr, Nd or a noble gas.", "properties": {"work of separation": {"bar": "missed, with an error in a change of 1.18 J/m², against a bar of 0.45 and 1.44 for predicting no change", "least_change_taken_as_resolved": "1.45 J/m²"}, "contact potential": {"bar": "missed, with an error in a change of 0.41 eV, against a bar of 0.30 and 0.82 for predicting no change", "least_change_taken_as_resolved": "0.45 eV"}}}, "warnings": ["Nothing tests how far the two crystals would react in time, or whether this interface could be grown. Other faces, endings or oxygen contents can give very different values."], "caution": "Some of these results are doubtful; see the notes after them.", "substrate": {"formula": "Cu", "space_group": "Fm-3m", "lattice_lengths_A": [3.569, 3.569, 3.569], "face": "(100)", "cells_in_the_ending": 1, "outer_planes_before_relaxing": "Cu, Cu at 1.8 Å", "bare_work_function_eV": 4.62}, "film": {"formula": "ScAs", "space_group": "Fm-3m", "lattice_lengths_A": [5.47, 5.47, 5.47], "face": "(100)", "cells_in_the_ending": 1, "outer_planes_before_relaxing": "ScAs, ScAs at 2.7 Å", "on_the_relaxed_bare_face": "each element's outermost atom lies at a depth of 0.0 Å for As and 0.2 Å for Sc", "note": "The lattice lengths are the unstrained crystal's, and the bare levels the strained film's.", "bare_work_function_eV": 4.3}, "fit": "2 cells of ScAs(100) on 5 of Cu(100), with [010] along [01-3], in 31.9 Å² and 55 atoms; the film is strained by +3.2% and +3.2% in the plane and −1.1% along its normal", "values": {"work_of_separation_J_per_m2": 2.04, "shortest_distance_across_A": 2.48, "contact_potential_eV": -0.32}, "standard_errors": {}, "definitions": {"work_of_separation_J_per_m2": "The energy to part the interface into two relaxed slabs, with the film still strained.", "shortest_distance_across_A": "The shortest distance between an atom of the substrate and one of the film.", "contact_potential_eV": "The film's work function less the substrate's, on the bare faces that join."}, "search": ["the learned potential PET-MAD, with D3's dispersion, relaxed 32 placings, and has a work of separation of 2.31 J/m² for this one", "ScAs ends, before relaxing and in one cell of its face, in ScAs, ScAs at 2.7 Å"], "other_endings": [], "bonding": "shortest distance across 2.48 Å (As–Cu, the film's atom first); contacts within 1.17 times their covalent radii and 0.7 Å of both atoms' shortest: As–Cu 12.6 per nm² at 2.48 Å, Sc–Cu 15.7 per nm² at 2.60–2.92 Å", "structure": {"cell_A": [[2.524, 5.048, 0.0], [-5.048, 2.524, 0.0], [0.0, 0.0, 38.4]], "symbols": "Cu Cu Cu Cu Cu Cu Cu Cu Cu Cu Cu Cu Cu Cu Cu Cu Cu Cu Cu Cu Cu Cu Cu Cu Cu Cu Cu Cu Cu Cu Cu Cu Cu Cu Cu Sc As Sc As Sc As Sc As Sc As Sc As Sc As Sc As Sc As Sc As", "substrate_atoms": 35, "positions_from_the_learned_potential_A": [[-2.52, 2.52, 7.39], [-1.26, 3.78, 9.1], [-2.52, 2.52, 10.88], [-1.26, 3.79, 12.64], [-2.52, 2.52, 14.4], [-1.22, 3.81, 16.13], [-2.52, 2.52, 17.66], [-2.52, 5.05, 7.39], [-1.26, 6.31, 9.1], [-2.52, 5.05, 10.88], [-1.26, 6.31, 12.64], [-2.53, 5.05, 14.38], [-1.31, 6.29, 16.13], [-2.54, 5.0, 17.99], [-2.52, 7.57, 7.39], [-3.79, 3.78, 9.1], [-5.05, 2.52, 10.88], [-3.79, 3.79, 12.64], [-2.52, 7.56, 14.38], [-3.81, 3.83, 16.13], [-5.0, 2.51, 17.99], [0.0, 2.52, 7.39], [1.26, 3.78, 9.1], [0.0, 2.52, 10.88], [1.26, 3.79, 12.64], [0.0, 2.53, 14.38], [1.26, 3.79, 16.25], [-0.05, 2.53, 17.99], [0.0, 5.05, 7.39], [-1.26, 1.26, 9.1], [0.0, 5.05, 10.88], [-1.26, 1.26, 12.64], [0.01, 5.05, 14.39], [-1.24, 1.21, 16.13], [0.01, 5.1, 17.99], [1.26, 3.8, 30.84], [-1.26, 5.06, 31.01], [-1.26, 5.06, 28.26], [1.26, 3.8, 28.23], [1.26, 3.8, 25.55], [-1.26, 5.06, 25.55], [-1.26, 5.06, 22.85], [1.26, 3.8, 22.86], [1.26, 3.8, 20.24], [-1.26, 5.06, 20.1], [-2.52, 2.54, 30.84], [0.0, 1.27, 31.01], [0.0, 1.27, 28.26], [-2.53, 2.53, 28.23], [-2.52, 2.53, 25.55], [-0.0, 1.27, 25.55], [-0.0, 1.27, 22.85], [-2.53, 2.54, 22.87], [-2.52, 2.54, 20.25], [-0.0, 1.27, 20.1]], "relaxed_positions_A": [[-2.52, 2.52, 7.39], [-1.26, 3.78, 9.1], [-2.52, 2.52, 10.88], [-1.26, 3.79, 12.64], [-2.52, 2.52, 14.42], [-1.22, 3.81, 16.18], [-2.52, 2.52, 17.72], [-2.52, 5.05, 7.39], [-1.26, 6.31, 9.1], [-2.52, 5.05, 10.88], [-1.26, 6.31, 12.64], [-2.54, 5.05, 14.42], [-1.31, 6.29, 16.18], [-2.54, 4.99, 18.05], [-2.52, 7.57, 7.39], [-3.79, 3.78, 9.1], [-5.05, 2.52, 10.88], [-3.79, 3.79, 12.64], [-2.53, 7.56, 14.42], [-3.81, 3.83, 16.18], [-4.99, 2.51, 18.05], [0.0, 2.52, 7.39], [1.26, 3.78, 9.1], [0.0, 2.52, 10.88], [1.26, 3.79, 12.64], [0.0, 2.54, 14.42], [1.26, 3.79, 16.31], [-0.06, 2.54, 18.05], [0.0, 5.05, 7.39], [-1.26, 1.26, 9.1], [0.0, 5.05, 10.88], [-1.26, 1.26, 12.64], [0.01, 5.05, 14.42], [-1.24, 1.22, 16.18], [0.01, 5.11, 18.05], [1.26, 3.8, 30.94], [-1.26, 5.06, 31.11], [-1.26, 5.06, 28.36], [1.26, 3.79, 28.33], [1.26, 3.79, 25.64], [-1.26, 5.06, 25.64], [-1.26, 5.06, 22.95], [1.26, 3.79, 22.96], [1.26, 3.79, 20.34], [-1.26, 5.06, 20.18], [-2.52, 2.54, 30.94], [0.0, 1.27, 31.11], [0.0, 1.27, 28.36], [-2.52, 2.53, 28.33], [-2.52, 2.53, 25.64], [-0.0, 1.27, 25.64], [-0.0, 1.27, 22.95], [-2.52, 2.53, 22.95], [-2.52, 2.53, 20.31], [-0.0, 1.27, 20.18]], "largest_force_eV_per_A": 0.018}, "notes_on_the_results": {"warnings": ["ScAs has few states at its Fermi level, which its faces, strain or doping can therefore move, and it's calculated without spin–orbit coupling."]}, "run_times": ["structure search with the learned potential PET-MAD and D3 (55 atoms): 95 s on 16 vCPUs (AMD EPYC).", "r²SCAN+rVV10 relaxation of a slab in our DFT code, 3 runs (20 to 55 atoms): 16 to 125 s each on 16 vCPUs (AMD EPYC).", "r²SCAN+rVV10 single point of a slab in our DFT code, 3 runs (20 to 55 atoms): 42 to 252 s each on 16 vCPUs (AMD EPYC, Intel Xeon)."]}